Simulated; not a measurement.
{"formula": "K2MnV2O7", "space_group": "P-42_1m", "property": "surface energy and band edges", "of": {"face": "(1 0 1)", "termination": "O (out of VO2), with K at 0.27 Å, O at 1.17 Å, VO (out of VO2) at 1.38 Å and MnO at 1.81 Å beneath it as cut"}, "method": {"name": "r²SCAN+U (U = 1.7 eV on Mn and 1 eV on V) on a slab", "program": "dft"}, "notes": ["The cut isn't flat, but goes round some atoms.", "The cut breaks 15.9 K–O (2.75 to 3.11 Å) and 2.3 Mn–O (2.02 Å) bonds per nm², for the two new faces together.", "With a U, the d or f electrons at a face may have several states, and no other was sought.", "The slab is bare and stoichiometric. A learned potential (PET-OMat) chose its cut and starting positions, from which r²SCAN+U relaxed it, with its middle held.", "The remaining notes are on the crystal's structure and ground state.", "In our tests on oxides of divalent Mn or Ni, the gap in r²SCAN with a U was mostly too narrow, by up to 1.8 eV.", "r²SCAN+U can choose the wrong magnetic order, or give one to a crystal that really has none."], "caution": "Some of these results are doubtful; see the notes after them.", "values": {"surface_energy_J_per_m2": null, "ionisation_energy_eV": null, "electron_affinity_eV": null}, "structure": {"cell": {"a": 8.607, "c": 5.527}, "sites": [["K", "4e", 0.1612, 0.6612, 0.4904], ["Mn", "2a", 0, 0, 0], ["V", "4e", 0.3597, 0.8597, 0.0566], ["O", "2c", 0, 0.5, 0.8401], ["O", "4e", 0.3549, 0.8549, 0.7582], ["O", "8f", 0.0877, 0.1852, 0.8215]], "relaxed_in": "r²SCAN+U (U = 1.7 eV on Mn and 1 eV on V)", "starting_structure": "a calculated one from the Materials Project", "slab": {"atoms": 120, "thickness_A": 23.3, "surface_cell": {"a": 8.61, "b": 10.23, "gamma": 90.0}}}, "ground_state": {"method": "r²SCAN+U", "program": "dft", "energy_above_hull_meV_per_atom": 0, "magnetic_order": "antiferromagnetic"}, "notes_on_the_results": {"notes": ["More than 3.5 Å below the face, neighbouring atoms move 0.6 Å against each other as the slab relaxes, so it may no longer be a piece of this crystal. So its figures are unreliable, and none is given as a value."], "on_the_method": {"known_error": "None applies, since it gives no value."}}, "run_times": {"this_property": ["The learned potential PET-OMat, first guess at the structure, which DFT may not use (24 atoms): 11 s on 4 vCPUs (Intel Xeon).", "The learned potential PET-OMat, screening and relaxations of candidate slabs, 4 runs: from 3.1 min (at most 96 atoms, 1 face) to 15 min (at most 96 atoms, 11 faces) on 16 vCPUs, summing to 26 min.", "r²SCAN+U relaxation in a fixed cell (48 atoms, 4 k-points, spin-polarised, cell with vacuum, 5 steps): 90 s on 4 vCPUs (AMD EPYC 9R45).", "r²SCAN+U single point, 3 runs (spin-polarised): from 50 s (48 atoms, 9 k-points, cell with vacuum) to 1.9 min (24 atoms, 36 k-points) on 4 vCPUs (Intel Xeon), summing to 4.1 min.", "r²SCAN+U relaxation in a fixed cell, 5 runs (spin-polarised, cell with vacuum): from 46 s (72 atoms, 4 k-points, 3 steps) to 4.6 min (120 atoms, 4 k-points, 8 steps) on 16 vCPUs (AMD EPYC), summing to 11 min.", "r²SCAN+U single point, 6 runs (spin-polarised, cell with vacuum): from 20 s (48 atoms, 4 k-points) to 2.4 min (120 atoms, 6 k-points) on 16 vCPUs (AMD EPYC), summing to 7.1 min.", "r²SCAN+U single point (24 atoms, 36 k-points, spin-polarised): 34 s on 4 vCPUs (AMD EPYC).", "r²SCAN+U single point with band energies, 3 runs (spin-polarised, cell with vacuum): from 89 s (72 atoms, 9 k-points, bands at 11 k-points) to 8.2 min (120 atoms, 6 k-points, bands at 17 k-points) on 16 vCPUs (AMD EPYC), summing to 14 min.", "r²SCAN+U single point with band energies (24 atoms, 16 k-points, bands at 1 k-point, spin-polarised): 19 s on 4 vCPUs (AMD EPYC).", "HSE06 single point (24 atoms, 16 k-points, spin-polarised): 38 s on 16 vCPUs (AMD EPYC).", "HSE06 single point (48 atoms, 4 k-points, spin-polarised, cell with vacuum): 1.9 min on 16 vCPUs (AMD EPYC).", "Together these used 17 vCPU-hours.", "These runs were for 3 cuts of its faces together."]}}